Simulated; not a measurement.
{"formula": "Ca4Cu3Ga", "space_group": "Pmm2", "property": "orbital make-up of the electronic states", "method": {"name": "r²SCAN, with Löwdin's projections of the states", "program": "our DFT code", "known_error": "In our tests on 61 crystals, our DFT code and VASP agreed within 0.05 eV on a centre and 1 point on a share nine times in ten, but another choice of orbitals often changes a share by 10 to 60% of itself, and typically moves a centre by 0.1 eV, or by 0.3 for an early metal's d and 0.7 for a metal's p."}, "notes": ["Our DFT code projects the states on free atoms' orbitals, made orthogonal by Löwdin's method, and our own script averages over energy, so counts and shares are approximate.", "A shell's centre is the mean energy of the middle 80% of its filled states, over all its element's atoms, and its marks are the means around their 10% and 90% points. Its count includes its share of the bonds, so a formally empty shell has one too.", "Energies are from the Fermi level, and states are counted down to −12 eV, or −17 for Ga 4s and Ga 4p. A shell may have gaps between its marks, so its centre is a mean and needn't be a level. Weight in a distant band can pull a mark far out, and the centre too.", "Densities of states are of both spins, and are converged to about 5%, except beside narrow peaks and in dips. Those at the Fermi level are averaged over about 0.1 eV, so beside a steep edge they take in its tail.", "The rest of the states lies in shells that aren't named, such as most elements' outer s, or in no orbital, as between the atoms. Most metals' empty p shells aren't projected on, so their neighbours' counts and shares take in part of that weight.", "The empty d shell of Ca is projected on for the shares, and not for the counts.", "The d shell of Ca is wide enough to take in part of the neighbours' states, so its weight at the Fermi level can be too high."], "structure": {"cell": {"a": 4.229, "b": 4.24, "c": 10.876}, "sites": [["Ca", "1a", 0, 0, 0], ["Ca", "1b", 0, 0.5, 0.2931], ["Ca", "1c", 0.5, 0, 0.5049], ["Ca", "1d", 0.5, 0.5, 0.784], ["Cu", "1a", 0, 0, 0.6997], ["Cu", "1b", 0, 0.5, 0.5886], ["Cu", "1c", 0.5, 0, 0.2036], ["Ga", "1d", 0.5, 0.5, 0.0858]], "relaxed_in": "r²SCAN", "starting_structure": "a calculated one from the Alexandria database"}, "values": {"filled_shells": {"Cu 3d": {"electrons_per_atom": 9.8, "centre_eV": -3.05, "lower_mark_eV": -3.6, "upper_mark_eV": -2.4}, "Ga 4s": {"electrons_per_atom": 1.7, "centre_eV": -6.09, "lower_mark_eV": -7.4, "upper_mark_eV": -2.0}, "Ga 4p": {"electrons_per_atom": 3.2, "centre_eV": -1.78, "lower_mark_eV": -3.8, "upper_mark_eV": -0.3}}, "states_at_the_fermi_level_per_eV_per_atom": 0.6, "mean_states_per_eV_per_atom_in_ranges_from_the_fermi_level": {"−1.5 to 0 eV": 0.46, "−0.3 to 0 eV": 0.59, "0 to 0.3 eV": 0.68, "0 to 1.5 eV": 0.77}, "shares_at_the_fermi_level_percent": {"Ca 3d": 42, "Ga 4p": 19, "Cu 3d": 4, "Ga 4s": 1, "the rest": 35}, "states_at_the_fermi_level_per_eV_per_atom_of_its_element": {"Ca 3d": 0.5, "Cu 3d": 0.068, "Ga 4s": 0.03, "Ga 4p": 0.89}}, "ground_state": {"method": "r²SCAN", "program": "our DFT code", "energy_above_hull_meV_per_atom": 28, "magnetic_order": "none"}, "notes_on_the_results": {"notes": ["Within 1.5 eV of the Fermi level the density of states, per eV and atom and averaged over about 0.1 eV, is highest (1.06) at +1.40 eV. Within 1.5 eV of the Fermi level it is lowest (0.31) at the lower end of that range."]}, "run_times": {"this_property": ["Our DFT code, r²SCAN single point with density of states, 2 runs (8 atoms, 324 k-points, 1,536-point k-mesh for the density of states): 43 to 55 s each on 16 vCPUs (AMD EPYC).", "Of these, the runs added for the analysis of the shells (methods run: r²SCAN) used 15 vCPU-minutes.", "Of these, the runs added for the analysis of the Fermi level (methods run: r²SCAN) used 11 vCPU-minutes.", "A calculation may also rest on runs that weren't added for it."]}}